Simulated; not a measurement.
{"formula": "MnFeCoGe", "space_group": "F-43m", "property": "plasma frequency and Fermi velocity", "method": {"name": "r²SCAN", "program": "The DFT code and BoltzTraP2 26.3.1", "known_error": "In our tests on 28 metals, its plasma frequencies missed the measured ones by 13% in the median and were mostly too high, most of all in the magnets Fe and FeSn, at 1.7 and 2.6 times the measured."}, "notes": ["BoltzTraP2 interpolated the bands from 145 irreducible k-points. The sums over the Fermi surface are at 300 K, without spin–orbit coupling. The plasma frequency is Drude's, unscreened. All electrons are taken to have one mean free path λ, which isn't calculated. Correlations that make electrons heavier are left out.", "These are the figures of the magnetic order that is given, and can change much with that order.", "The remaining notes are on the crystal's structure and ground state.", "r²SCAN puts the magnetic metals Cr, Fe and Co too low in energy beside many of their compounds, so one that has been made can seem unstable, most of all where that element is among its competing phases.", "r²SCAN can give a metal moments that are too large, or that the real one lacks, and can choose the wrong order."], "structure": {"cell": {"a": 5.789}, "sites": [["Mn", "4a", 0, 0, 0], ["Fe", "4c", 0.25, 0.25, 0.25], ["Co", "4b", 0.5, 0.5, 0.5], ["Ge", "4d", 0.75, 0.75, 0.75]], "relaxed_in": "r²SCAN", "starting_structure": "a calculated one from the Open Quantum Materials Database"}, "values": {"plasma_frequency_eV": 6.01, "rms_fermi_velocity_1e5_m_per_s": 4.5, "resistivity_times_mean_free_path_1e-16_ohm_m2": 7.56, "spin_polarisation_of_current_percent": 62}, "ground_state": {"method": "r²SCAN", "program": "dft", "energy_above_hull_meV_per_atom": 158, "magnetic_order": "ferromagnetic"}, "notes_on_the_results": {"notes": ["The mean plasma frequency is 5.42 eV for the majority spin and 2.61 eV for the minority spin, which add in squares. In these sums the two spins have 0.20 and 0.62 states per eV and atom, with root-mean-square velocities of 8.19 and 2.25 × 10⁵ m/s. With one relaxation time, the current's spin polarisation is 62%, in favour of the majority spin.", "The remaining notes are on the crystal's structure and ground state.", "Another structure of this formula, one from the Materials Project in space group F-43m too but with its atoms arranged differently, lies 30 meV per atom below the crystal."]}, "run_times": {"this_property": ["r²SCAN single point with band energies, 3 runs (4 atoms, 16×16×16 k-mesh, spin-polarised): from 41 s (bands at 56 k-points) to 63 s (bands at 320 k-points) on 4 vCPUs (Intel Xeon), summing to 2.5 min.", "BoltzTraP2, band interpolation and Boltzmann transport, 2 runs (4 atoms, 6 bands): 22 s (56 irreducible k-points) and 27 s (145 irreducible k-points) on 4 vCPUs (AMD EPYC).", "Together these used 13 vCPU-minutes."]}}